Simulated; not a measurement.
{"formula": "Cs2NaBP2", "space_group": "C2/m", "property": "electric field gradients and quadrupole couplings", "method": {"name": "r²SCAN+rVV10", "program": "dft", "known_error": "In our tests on 74 crystals, 83 quadrupole couplings of various elements lay typically 10% from the measured ones, and within 25% four times in five, though small ones can be far off."}, "notes": ["The gradients are for atoms at rest. Vzz is the tensor's principal value of largest size. A coupling is the size of eQVzz/h, for the isotope's tabulated quadrupole moment Q (Stone, IAEA, INDC(NDS)-0833, 2021). A site's number counts its element's sites in the structure's order.", "The remaining notes are on the crystal's structure and ground state.", "The gap in r²SCAN+rVV10 is typically 20 to 30% too narrow, by our tests."], "caution": "Some of these results are doubtful; see the notes after them.", "values": {"sites": {"Cs1": {"Vzz_1e21_V_per_m2": 1.63, "asymmetry": 0.36, "isotope": "133Cs", "quadrupole_coupling_size_MHz": 0.135, "highest_NQR_line_MHz": 0.029}, "Cs2": {"Vzz_1e21_V_per_m2": 10.2, "asymmetry": 0.27, "isotope": "133Cs", "quadrupole_coupling_size_MHz": 0.842, "highest_NQR_line_MHz": 0.179}, "Na": {"Vzz_1e21_V_per_m2": 0.73, "asymmetry": 0.47, "isotope": "23Na", "quadrupole_coupling_size_MHz": 1.83, "highest_NQR_line_MHz": 0.946}, "B1": {"Vzz_1e21_V_per_m2": -3.02, "asymmetry": 0.05, "Vzz_axis": "towards a neighbouring P", "isotope": "11B", "quadrupole_coupling_size_MHz": 2.96, "highest_NQR_line_MHz": 1.48}, "B2": {"Vzz_1e21_V_per_m2": -2.91, "asymmetry": 0.1, "Vzz_axis": "towards a neighbouring P", "isotope": "11B", "quadrupole_coupling_size_MHz": 2.86, "highest_NQR_line_MHz": 1.43}, "P1": {"Vzz_1e21_V_per_m2": -1.32, "asymmetry": 0.83}, "P2": {"Vzz_1e21_V_per_m2": -1.76, "asymmetry": 0.5}}}, "structure": {"cell": {"a": 12.627, "b": 5.332, "c": 12.615, "beta": 118.12}, "sites": [["Cs", "4i", 0.0909, 0, 0.4021], ["Cs", "4i", 0.332, 0, 0.8198], ["Na", "4i", 0.3388, 0, 0.1234], ["B", "2a", 0, 0, 0], ["B", "2d", 0, 0.5, 0.5], ["P", "4i", 0.0899, 0, 0.9263], ["P", "4i", 0.3637, 0, 0.3638]], "relaxed_in": "r²SCAN+rVV10", "starting_structure": "a calculated one from the Alexandria database"}, "ground_state": {"method": "r²SCAN+rVV10", "program": "dft", "energy_above_hull_meV_per_atom": 0, "magnetic_order": "none"}, "notes_on_the_results": {"notes": ["By Löwdin's projections, B1's p orbital along the axis of Vzz holds 1.00 electrons, and the two across it 0.71 each on average; B2's p orbital along the axis of Vzz holds 1.00 electrons, and the two across it 0.72 each on average. These counts move charge from anions to cations, so they compare only between sites with like neighbours, and to about 0.03 electron. In our tests such counts followed large changes of a gradient, but not always those of about 10%.", "Where the asymmetry is near 1, Vzz's sign and axis say little."]}, "run_times": {"this_property": ["r²SCAN+rVV10 single point with electric field gradients (12 atoms, 120 k-points): 8 s on 16 vCPUs (AMD EPYC).", "r²SCAN+rVV10 single point (12 atoms, 120 k-points): 9 s on 16 vCPUs (AMD EPYC).", "Together these used 4.5 vCPU-minutes."]}}